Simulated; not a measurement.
{"formula": "Ca3LaSb3", "space_group": "P2_13", "property": "refractive index and optical absorption", "method": {"name": "r²SCAN+rVV10 by independent particles, moved to HSE06's gap, without excitons, local fields, phonons or spin–orbit coupling", "program": "dft", "known_error": "In our tests on 54 crystals with direct gaps over 1.2 eV, it missed the refractive index measured below the gap by 3% on average, while Abbe numbers were about a quarter too high, and absorption near the edge was often only half the measured."}, "notes": ["r²SCAN+rVV10 misplaces the f levels of La, so the transitions from or to them are unreliable.", "The onsets share the error of HSE06's gap. In our tests on 150 semiconductors to which it gave 1 to 4 eV, HSE06 missed the measured gap by 0.3 eV on average, and was up to about 1 eV too narrow in ionic ones.", "The remaining notes are on the crystal's structure and ground state.", "Without spin–orbit coupling, a narrow gap in r²SCAN+rVV10 of a compound of Sb, Te, Hg or Tl can be too wide as well as too narrow.", "With spin–orbit coupling a gap in r²SCAN+rVV10 is usually too narrow, so it needn't be nearer the real one than the gap without."], "caution": "Some of these results are doubtful; see the notes after them.", "structure": {"cell": {"a": 9.532}, "sites": [["Ca", "4a", 0.0711, 0.0711, 0.0711], ["Ca", "4a", 0.5744, 0.5744, 0.5744], ["Ca", "4a", 0.8204, 0.8204, 0.8204], ["La", "4a", 0.3194, 0.3194, 0.3194], ["Sb", "12b", 0.0019, 0.7498, 0.1233]], "relaxed_in": "r²SCAN+rVV10", "starting_structure": "a calculated one from the Alexandria database"}, "values": {"refractive_index_at_long_wavelengths": 3.44, "electronic_permittivity": 11.8, "refractive_index_at_589_nm": 4.41, "abbe_number": null, "onset_of_direct_absorption_at_1_per_μm_eV": 1.3, "onset_above_band_gap_eV": 0.08, "onset_of_direct_absorption_at_10_per_μm_eV": 1.74, "direct_absorption_at_589_nm_per_μm": 34, "efficiency_of_an_ideal_solar_cell_0.5_μm_thick_by_direct_absorption_percent": 30.2}, "ground_state": {"method": "r²SCAN+rVV10", "program": "dft", "energy_above_hull_meV_per_atom": 0, "magnetic_order": "none"}, "notes_on_the_results": {"notes": ["Every transition is moved up by 0.20 eV, which makes the least direct gap 1.28 eV, as in HSE06. The band gap in HSE06 is 1.22 eV, and without phonons nothing is absorbed between the two.", "The transition across r²SCAN+rVV10's least direct gap, at Γ, is allowed: its Kane energy 2|p|²/m is 1.80 eV, as a mean over polarisations. Several states lie at each end, and the Kane energy is summed over those at one end.", "Up to 8 eV, the mean ε₂, smoothed by 0.1 eV, has a peak of 16 at 2.5 eV.", "Light of 589 nm lies above the direct gap, so the index there is the real part of a complex one, which we haven't tested and which can change fast with the wavelength. The index doesn't rise from 656 nm to 486, where it is 4.56 and 3.58, so it has no Abbe number.", "Sunlight (AM1.5G) offers 39.2 mA/cm² above the band gap of 1.22 eV, of which a film 500 nm thick on a mirror, with no reflection at its front, absorbs 35.7 by direct transitions. With only the radiative loss of a perfect absorber with that gap, a film's efficiency would be 30.2%.", "Spin–orbit coupling, which is left out, narrows the least direct gap by 0.22 eV, and may move the onsets by as much.", "The remaining notes are on the crystal's structure and ground state.", "An estimate puts this formula's other structure higher. It rests on a stored DFT result in the DFT code's r²SCAN+rVV10.", "The ground state's band edges weren't searched for again with spin–orbit coupling, so its gap with that may be too wide."]}, "run_times": {"this_property": ["HSE06 single point with band energies (28 atoms, 3×3×3 k-mesh, bands at 4 k-points): 91 s on 32 vCPUs (AMD EPYC).", "r²SCAN+rVV10 single point with independent-particle optics (28 atoms, 3×3×3 k-mesh, 430 bands, k·p interpolation between the k-points): 3.8 min on 4 vCPUs (AMD EPYC).", "r²SCAN+rVV10 single point with independent-particle optics (28 atoms, 3×3×3 k-mesh, 1 k-point for the optics, 153 empty bands): 2.1 min on 4 vCPUs (AMD EPYC).", "Together these used 72 vCPU-minutes."]}}